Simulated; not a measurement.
{"formula": "InGa3N4", "space_group": "P3m1", "property": "self-trapping of a carrier as a small polaron", "of": {"carrier": "hole"}, "method": {"name": "r²SCAN supercell at one k-point, searched from several distortions in PBEsol, with the carrier's self-interaction avoided by taking its energy from an orbital of the distorted, neutral cell and its forces from a run with a twentieth of it", "program": "VASP 6.6.1, with our DFT code for the permittivities", "known_error": "In 34 cases in oxides and halides, of which only three were free holes, it agreed with measurement on whether a carrier traps itself."}, "notes": ["A starting distortion around a single atom was calculated for N and In, and for no other element. A lower state may have been missed, since the starting structures covered three of the four sites of N.", "Only a few of the crystal's bonds and sites were distorted, so a trap elsewhere isn't ruled out."], "structure": {"cell": {"a": 3.267, "c": 10.718}, "sites": [["In", "1a", 0, 0, 0], ["Ga", "1a", 0, 0, 0.4997], ["Ga", "1b", "1/3", "2/3", 0.2605], ["Ga", "1b", "1/3", "2/3", 0.7387], ["N", "1a", 0, 0, 0.2031], ["N", "1a", 0, 0, 0.6814], ["N", "1b", "1/3", "2/3", 0.4422], ["N", "1b", "1/3", "2/3", 0.9181]], "relaxed_in": "r²SCAN", "starting_structure": "a calculated one from the Alexandria database"}, "values": {"trapping_energy_eV": 0.0}, "ground_state": {"method": "r²SCAN", "program": "our DFT code", "energy_above_hull_meV_per_atom": 64, "magnetic_order": "none"}, "notes_on_the_results": {"notes": ["The supercell has 72 atoms, and its images lie 9.8 Å apart. In that cell, at one mean-value k-point, away from Γ, VASP relaxed four starting distortions with PBEsol, in which none bound the hole, and then the likeliest of them with r²SCAN. In r²SCAN, at that k-point, the undistorted cell's highest filled orbital is 78% on N and 18% on In, counting only what lies within spheres about the atoms.", "No self-trapped hole was found. From the likeliest starting structure it spread too far to count as localised in both functionals, even when the forces that it exerts on the atoms were artificially increased. So the trapping energy is given as 0. A large polaron, wider than the cell, isn't ruled out.", "The remaining notes are on the crystal's structure and ground state.", "At its size, the gap in r²SCAN is typically 20 to 40% too narrow, by our tests, and can be under half the real one."]}, "run_times": {"this_property": ["Our DFT code, r²SCAN single point (8 atoms, 144 k-points): 4 s on 4 vCPUs (AMD EPYC).", "Our DFT code, r²SCAN DFPT Γ-point phonons, permittivity and Born charges with their ground state (8 atoms, 225 k-points, 972-point k-mesh for the density and further k-points of its own for the field's response): 68 s on 16 vCPUs (AMD EPYC).", "pydefect, finite-size charge corrections, 2 runs: 2 to 3 s each on 4 vCPUs (AMD EPYC)."]}}